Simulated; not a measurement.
{"material": "amorphous Nb₀.₉Hf₀.₁O₂.₄₅ on monolayer WS₂", "family": "amorphous insulators on monolayer channels", "design": {"channel": "WS2", "host": "Nb", "guest": "Hf", "share": 0.1, "nitrogen": 0}, "what": "one cell of amorphous Nb₀.₉Hf₀.₁O₂.₄₅", "formula": "Hf3Nb26O71", "method": "Quenched from the melt with the learned potential PET-MAD, which also gave the vibrations, and relaxed with its cell in r²SCAN (our DFT code). The gap with vibrations is from one snapshot, so its difference from the gap at rest is noisy. A gap is at Γ. It passes over one filled level for every 20 anions, and up to as many empty ones that are spread over fewer than ten atoms. Our DFT code is version 0.2.0, and VASP is version 6.6.1, in our patched build r10. PET-MAD gives forces in two ways, as the gradient of its energy and by a quicker direct prediction, which needn't agree with it. This cell was quenched with the gradient, and the glasses in the method's own check against measurements with the direct forces. The optical permittivity is from r²SCAN in VASP.", "check_against_measurements": {"summary": "This method failed its check, against 20 barriers for holes by photoemission on MoS₂ and WS₂ of one or more layers. A change of insulator was 1.31 eV off (root mean square), where 0.5 was allowed and predicting no change gives 1.28. The values were 1.0 eV off, and the worst, one each of TiO₂ and ZnO, 2.5 eV. Three changes of channel on silica were 0.95 eV off, against 0.57. Six conduction edges by internal photoemission were from 0.4 eV too low to 1.4 eV too high. These figures are from before hydrogen was tethered to the anions in the melt. The channel's gap, which the barrier for electrons subtracts, is unchecked, as are the density, the permittivity and the bonds.", "properties": {}}, "caveats": ["By our own rule, a cell is partly crystallised if its cations' strongest Bragg peak is over half a perfect crystal's. Glassy ones have 0.15 to 0.4 of it, and some lie between.", "The hybrid's gaps of these glasses can miss those of real films by about 2 eV either way. Silica's is 9.9 eV against a measured 8.9 (Afanas'ev and Stesmans, 2000)."], "quench_ps": 13.8, "partly_crystallised": false, "density_g_cm3": 3.993, "optical_permittivity_zz": 4.032, "gap_ev": {"r2scan": 3.348, "hse06": 4.349, "dielectric_dependent_pbe0": 5.093, "dielectric_dependent_pbe0_with_vibrations": 4.867}, "cations": {"Hf": {"anions_around": 5.333, "median_bond_angstrom": 2.036}, "Nb": {"anions_around": 5.269, "median_bond_angstrom": 1.941}}, "largest_force_left_ev_angstrom": 0.031, "structure_from_learned_potential": {"lattice_angstrom": [[11.943, 0.0, 0.0], [0.0, 11.943, 0.0], [0.0, 0.0, 11.943]], "sites_fractional": [["O", 0.338, 0.0804, 0.9556], ["Nb", 0.4337, 0.5687, 0.637], ["Nb", 0.2034, 0.1104, 0.022], ["Nb", 0.1759, 0.4205, 0.1078], ["O", 0.8948, 0.1038, 0.8335], ["O", 0.8247, 0.2065, 0.6136], ["O", 0.7122, 0.0104, 0.7071], ["Nb", 0.0571, 0.8754, 0.503], ["Nb", 0.9953, 0.7267, 0.7775], ["O", 0.0109, 0.0227, 0.4229], ["O", 0.7699, 0.043, 0.468], ["O", 0.0827, 0.3988, 0.2355], ["Nb", 0.0215, 0.2027, 0.7822], ["Nb", 0.3895, 0.1621, 0.4052], ["O", 0.2328, 0.4939, 0.4559], ["O", 0.1918, 0.9302, 0.9823], ["O", 0.8941, 0.8423, 0.8142], ["O", 0.8805, 0.4299, 0.3914], ["Nb", 0.2829, 0.7855, 0.3386], ["O", 0.5885, 0.8719, 0.4084], ["Nb", 0.8661, 0.444, 0.0536], ["Hf", 0.6473, 0.7202, 0.4776], ["O", 0.3532, 0.8675, 0.4697], ["O", 0.0604, 0.7459, 0.6412], ["O", 0.7204, 0.8308, 0.569], ["O", 0.0179, 0.1592, 0.2436], ["O", 0.313, 0.6551, 0.6126], ["O", 0.6737, 0.3029, 0.4479], ["O", 0.4504, 0.495, 0.4953], ["Nb", 0.3344, 0.9113, 0.9177], ["O", 0.7226, 0.965, 0.9512], ["O", 0.3521, 0.6445, 0.342], ["Nb", 0.6059, 0.5972, 0.1822], ["O", 0.5562, 0.6581, 0.598], ["O", 0.1557, 0.9059, 0.3577], ["O", 0.2206, 0.7737, 0.1922], ["O", 0.645, 0.7527, 0.9138], ["Nb", 0.3801, 0.4788, 0.3495], ["O", 0.4062, 0.8637, 0.2612], ["O", 0.2253, 0.1549, 0.3768], ["O", 0.399, 0.3133, 0.3827], ["O", 0.488, 0.9117, 0.9747], ["Nb", 0.3421, 0.9525, 0.6009], ["O", 0.4603, 0.6156, 0.7973], ["O", 0.6442, 0.6674, 0.3134], ["O", 0.7998, 0.3917, 0.9264], ["Nb", 0.8023, 0.3287, 0.5053], ["O", 0.5075, 0.4943, 0.2571], ["O", 0.5311, 0.0744, 0.4326], ["Hf", 0.6397, 0.9715, 0.5514], ["O", 0.168, 0.2848, 0.768], ["O", 0.5513, 0.5436, 0.0212], ["O", 0.5583, 0.7392, 0.1196], ["O", 0.2907, 0.4491, 0.2116], ["O", 0.4109, 0.09, 0.2674], ["O", 0.1702, 0.7251, 0.4548], ["O", 0.3141, 0.7591, 0.9683], ["O", 0.0185, 0.7916, 0.0871], ["O", 0.7455, 0.5435, 0.1402], ["Nb", 0.5165, 0.9649, 0.2972], ["O", 0.9463, 0.3428, 0.7745], ["O", 0.9178, 0.2248, 0.43], ["O", 0.4949, 0.9406, 0.6315], ["O", 0.9234, 0.6271, 0.2524], ["O", 0.9177, 0.5877, 0.7646], ["Nb", 0.8927, 0.7075, 0.1179], ["Nb", 0.8998, 0.089, 0.533], ["Nb", 0.5839, 0.6121, 0.8892], ["O", 0.0154, 0.4153, 0.031], ["O", 0.239, 0.4408, 0.941], ["Nb", 0.9112, 0.6094, 0.4133], ["O", 0.1526, 0.5276, 0.7049], ["O", 0.1904, 0.038, 0.1648], ["Nb", 0.6214, 0.8624, 0.0411], ["O", 0.1012, 0.7223, 0.8846], ["Nb", 0.2336, 0.4225, 0.7892], ["O", 0.6902, 0.5315, 0.8084], ["O", 0.943, 0.9436, 0.5962], ["Nb", 0.1733, 0.7388, 0.0452], ["O", 0.3716, 0.4312, 0.7145], ["O", 0.2076, 0.262, 0.0767], ["Nb", 0.1247, 0.0643, 0.3048], ["O", 0.8946, 0.6053, 0.0014], ["O", 0.1595, 0.59, 0.0774], ["O", 0.7778, 0.6147, 0.4845], ["O", 0.1766, 0.9261, 0.5879], ["O", 0.6105, 0.9648, 0.1738], ["O", 0.8442, 0.3365, 0.1666], ["Nb", 0.8056, 0.9782, 0.8221], ["O", 0.035, 0.1401, 0.6484], ["O", 0.0942, 0.1339, 0.9134], ["O", 0.782, 0.4304, 0.6327], ["Nb", 0.8323, 0.4586, 0.7744], ["Nb", 0.1659, 0.5931, 0.5477], ["Hf", 0.9542, 0.3107, 0.2854], ["O", 0.0157, 0.5522, 0.5169], ["O", 0.3443, 0.102, 0.5533], ["O", 0.9535, 0.7598, 0.4356], ["O", 0.3194, 0.9163, 0.7649], ["O", 0.7733, 0.8014, 0.1105]]}, "structure_after_r2scan": {"lattice_angstrom": [[12.316, 0.197, 0.112], [0.197, 11.765, 0.321], [0.112, 0.321, 11.744]], "sites_fractional": [["O", 0.3166, 0.0841, 0.9512], ["Nb", 0.4382, 0.5477, 0.6397], ["Nb", 0.1873, 0.1155, 0.0276], ["Nb", 0.1823, 0.429, 0.1135], ["O", 0.8913, 0.0937, 0.8222], ["O", 0.8101, 0.2041, 0.6076], ["O", 0.712, 0.011, 0.6945], ["Nb", 0.0601, 0.8768, 0.5181], ["Nb", 0.9908, 0.715, 0.795], ["O", 0.0102, 0.0264, 0.4306], ["O", 0.7666, 0.0346, 0.4614], ["O", 0.0861, 0.4109, 0.2395], ["Nb", 0.0184, 0.1978, 0.7789], ["Nb", 0.3846, 0.1569, 0.4022], ["O", 0.2436, 0.4799, 0.464], ["O", 0.1857, 0.9236, 0.9854], ["O", 0.8856, 0.8309, 0.8245], ["O", 0.8879, 0.4417, 0.3955], ["Nb", 0.2781, 0.7896, 0.3385], ["O", 0.587, 0.8591, 0.4081], ["Nb", 0.8777, 0.4575, 0.0417], ["Hf", 0.6536, 0.7075, 0.4853], ["O", 0.3528, 0.8799, 0.4604], ["O", 0.0491, 0.7521, 0.6557], ["O", 0.7098, 0.8202, 0.5803], ["O", 0.0242, 0.1732, 0.2438], ["O", 0.3228, 0.641, 0.6139], ["O", 0.6761, 0.3264, 0.4311], ["O", 0.4551, 0.484, 0.4905], ["Nb", 0.3305, 0.9153, 0.9243], ["O", 0.7093, 0.9736, 0.9378], ["O", 0.3434, 0.6411, 0.3417], ["Nb", 0.6232, 0.5989, 0.1839], ["O", 0.5626, 0.6313, 0.5998], ["O", 0.1543, 0.9073, 0.3658], ["O", 0.2085, 0.7774, 0.1986], ["O", 0.6202, 0.7651, 0.9084], ["Nb", 0.3889, 0.4797, 0.346], ["O", 0.4034, 0.8534, 0.2541], ["O", 0.2247, 0.1552, 0.379], ["O", 0.4033, 0.3078, 0.3756], ["O", 0.4781, 0.9226, 0.9831], ["Nb", 0.3437, 0.9481, 0.602], ["O", 0.4655, 0.587, 0.8004], ["O", 0.6607, 0.6478, 0.3229], ["O", 0.8082, 0.3968, 0.9224], ["Nb", 0.7963, 0.3373, 0.4994], ["O", 0.5117, 0.5015, 0.2529], ["O", 0.5245, 0.0662, 0.4272], ["Hf", 0.6346, 0.964, 0.5479], ["O", 0.1623, 0.2744, 0.7798], ["O", 0.5751, 0.5421, 0.023], ["O", 0.5705, 0.7401, 0.1285], ["O", 0.2978, 0.4435, 0.2097], ["O", 0.4011, 0.0819, 0.2652], ["O", 0.1788, 0.7257, 0.4691], ["O", 0.3158, 0.7593, 0.98], ["O", 0.0135, 0.7988, 0.082], ["O", 0.7669, 0.5685, 0.1274], ["Nb", 0.5059, 0.9542, 0.2965], ["O", 0.9385, 0.3347, 0.7595], ["O", 0.904, 0.2264, 0.4225], ["O", 0.4916, 0.9278, 0.6295], ["O", 0.9231, 0.6452, 0.2522], ["O", 0.9294, 0.5739, 0.7526], ["Nb", 0.8886, 0.7177, 0.107], ["Nb", 0.8849, 0.0866, 0.5302], ["Nb", 0.5866, 0.6151, 0.8845], ["O", 0.0206, 0.4237, 0.0249], ["O", 0.2443, 0.4382, 0.9428], ["Nb", 0.9237, 0.6207, 0.4153], ["O", 0.1569, 0.5209, 0.7109], ["O", 0.1832, 0.0315, 0.1711], ["Nb", 0.6166, 0.8742, 0.0333], ["O", 0.1053, 0.7217, 0.8879], ["Nb", 0.2364, 0.4072, 0.7939], ["O", 0.7055, 0.5557, 0.8061], ["O", 0.9375, 0.9464, 0.6087], ["Nb", 0.1697, 0.7505, 0.0455], ["O", 0.3703, 0.4094, 0.7151], ["O", 0.1973, 0.2624, 0.0793], ["Nb", 0.1225, 0.0707, 0.3126], ["O", 0.9081, 0.624, 0.9812], ["O", 0.1602, 0.5934, 0.08], ["O", 0.799, 0.6274, 0.4985], ["O", 0.18, 0.9238, 0.5933], ["O", 0.5993, 0.9651, 0.172], ["O", 0.8502, 0.3552, 0.1669], ["Nb", 0.8034, 0.9741, 0.8114], ["O", 0.0299, 0.1438, 0.6423], ["O", 0.0717, 0.1289, 0.9289], ["O", 0.7664, 0.4304, 0.6305], ["Nb", 0.8308, 0.4601, 0.7652], ["Nb", 0.1765, 0.581, 0.5504], ["Hf", 0.9565, 0.3246, 0.2855], ["O", 0.0324, 0.5517, 0.5096], ["O", 0.3458, 0.1028, 0.5595], ["O", 0.9697, 0.7683, 0.4377], ["O", 0.3201, 0.9134, 0.7696], ["O", 0.7711, 0.8147, 0.0944]]}, "run_times": ["r²SCAN and HSE06 on the channel in our DFT code, 2 runs (3 to 12 atoms): 22 to 28 s each on 16 vCPUs (AMD EPYC, Intel Xeon).", "melt and quench of the film with PET-MAD, 16 runs (119 atoms): 1,902 to 2,332 s each on 4 vCPUs (AMD EPYC).", "relaxation of the sheet on the film with PET-MAD and D3, 16 runs (155 atoms): 352 to 698 s each on 4 vCPUs (AMD EPYC).", "r²SCAN+rVV10 relaxation of the stack in our DFT code, 16 runs (155 atoms): 66 to 136 s each on 16 vCPUs (AMD EPYC).", "melt, quench and vibrations of the glass with PET-MAD, on its energy's gradient, 6 runs (100 atoms): 2,597 to 3,628 s each on 4 vCPUs (AMD EPYC, Intel Xeon).", "r²SCAN relaxation of the glass in our DFT code, 6 runs (100 atoms): 145 to 1,783 s each on 16 vCPUs (AMD EPYC, Intel Xeon).", "levels of the glass in our DFT code, once with HSE06 and twice with dielectric-dependent PBE0, 6 runs (100 atoms): 257 to 800 s each on 16 vCPUs (AMD EPYC, Intel Xeon)."]}